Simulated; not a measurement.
{"formula": "Pd6Ge2Si", "space_group": "P-62m", "property": "orbital make-up of the electronic states", "method": {"name": "r²SCAN, with Löwdin's projections of the states", "program": "our DFT code", "known_error": "In our tests on 61 crystals, our DFT code and VASP agreed within 0.05 eV on a centre and 1 point on a share nine times in ten, but another choice of orbitals often changes a share by 10 to 60% of itself, and typically moves a centre by 0.1 eV, or by 0.3 for an early metal's d and 0.7 for a metal's p."}, "notes": ["Our DFT code projects the states on free atoms' orbitals, made orthogonal by Löwdin's method, and our own script averages over energy, so counts and shares are approximate.", "A shell's centre is the mean energy of the middle 80% of its filled states, over all its element's atoms, and its marks are the means around their 10% and 90% points. Its count includes its share of the bonds, so a formally empty shell has one too.", "Energies are from the Fermi level, and states are counted down to −12 eV, or −17 for Ge 4s, Ge 4p and Si 3p. A shell may have gaps between its marks, so its centre is a mean and needn't be a level. Weight in a distant band can pull a mark far out, and the centre too.", "Densities of states are of both spins, and are converged to about 5%, except beside narrow peaks and in dips. Those at the Fermi level are averaged over about 0.1 eV, so beside a steep edge they take in its tail.", "The rest of the states lies in shells that aren't named, such as most elements' outer s, or in no orbital, as between the atoms. Most metals' empty p shells aren't projected on, so their neighbours' counts and shares take in part of that weight."], "structure": {"cell": {"a": 6.614, "c": 3.489}, "sites": [["Pd", "3f", 0.2578, 0, 0], ["Pd", "3g", 0.6094, 0, 0.5], ["Ge", "2c", "1/3", "2/3", 0], ["Si", "1b", 0, 0, 0.5]], "relaxed_in": "r²SCAN", "starting_structure": "a calculated one from the Open Quantum Materials Database"}, "values": {"filled_shells": {"Pd 4d": {"electrons_per_atom": 9.3, "centre_eV": -3.41, "lower_mark_eV": -5.6, "upper_mark_eV": -1.6}, "Ge 4s": {"electrons_per_atom": 1.4, "centre_eV": -9.3, "lower_mark_eV": -10.7, "upper_mark_eV": -2.6}, "Ge 4p": {"electrons_per_atom": 2.7, "centre_eV": -4.07, "lower_mark_eV": -6.3, "upper_mark_eV": -0.8}, "Si 3p": {"electrons_per_atom": 2.7, "centre_eV": -4.65, "lower_mark_eV": -6.6, "upper_mark_eV": -0.8}}, "states_at_the_fermi_level_per_eV_per_atom": 0.21, "mean_states_per_eV_per_atom_in_ranges_from_the_fermi_level": {"−1.5 to 0 eV": 0.47, "−0.3 to 0 eV": 0.26, "0 to 0.3 eV": 0.18, "0 to 1.5 eV": 0.24}, "shares_at_the_fermi_level_percent": {"Pd 4d": 40, "Ge 4p": 28, "Si 3p": 13, "Ge 4s": 6, "the rest": 13}, "states_at_the_fermi_level_per_eV_per_atom_of_its_element": {"Pd 4d": 0.13, "Ge 4s": 0.059, "Ge 4p": 0.27, "Si 3p": 0.24}}, "ground_state": {"method": "r²SCAN", "program": "our DFT code", "energy_above_hull_meV_per_atom": 0, "magnetic_order": "none"}, "notes_on_the_results": {"notes": ["Within 1.5 eV of the Fermi level the density of states, per eV and atom and averaged over about 0.1 eV, is highest (0.84) at the lower end of that range. Within 1.5 eV of the Fermi level it is lowest (0.12) at +0.45 eV."]}, "run_times": {"this_property": ["Our DFT code, r²SCAN single point with density of states (9 atoms, 360 k-points, 2,736-point k-mesh for the density of states): 30 s on 16 vCPUs (AMD EPYC)."]}}